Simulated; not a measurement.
{"formula": "LaY3Sc", "space_group": "C2/c", "property": "magnetic ground state among collinear orders", "method": {"name": "r²SCAN", "program": "dft", "known_error": "On metals with no moment on V to Ni or in an f shell in our tests, it told rightly whether a magnet has a net moment or is an antiferromagnet in 4 of 7, gave moments to 7 of 18 that have no magnetic order, and made weak magnets' moments several times too large. Its competing phases and elements may have used any of our builds. Put on one zero, their energies agreed within 0.13 meV per atom in nine of ten, but about one magnetic run in fifty ended in another state."}, "notes": ["The moments are spins alone, and a site's is that within a sphere whose radius is about 0.4 of its atom's shortest bond.", "A label such as Y1 counts that element's sites, in the structure's order."], "caution": "Some of these results are doubtful; see the notes after them.", "structure": {"cell": {"a": 20.028, "b": 9.867, "c": 6.61, "beta": 94.06}, "sites": [["La", "4e", 0, 0.107, 0.25], ["La", "4e", 0, 0.7554, 0.25], ["Y", "8f", 0.0763, 0.4464, 0.3982], ["Y", "8f", 0.1501, 0.0966, 0.6056], ["Y", "8f", 0.169, 0.2609, 0.0853], ["Sc", "8f", 0.2176, 0.421, 0.6558]], "relaxed_in": "r²SCAN", "starting_structure": "a calculated one from the Alexandria database"}, "values": {"magnetic_order": "antiferromagnetic", "kind_of_order_is_decided_in_this_method": false, "net_moment_μB_per_formula_unit": 0.0, "site_moments_μB": {"Y1": [0.05, -0.05], "Y2": [0.05, -0.05], "Y3": [0.22, -0.22], "Sc": [0.33, -0.33]}, "list_of_orders": [{"order": "the ground state's order (spins opposed in none of the Sc–Y3 pairs at 3.28 Å, none of the Sc–Sc pairs at 3.65 Å, none at 4.21 Å and all of the Y3–Y3 pairs at 7.26 Å)", "energy_meV_per_magnetic_atom": -4.3}, {"order": "parallel spins (0.2 μB on only 3/4 of the Y and 0.3 μB on only 3/4 of the Sc)", "energy_meV_per_magnetic_atom": -0.1}, {"order": "spins opposed in all of the Sc–Y3 pairs at 3.28 Å and all of the Y3–Y3 pairs at 7.26 Å (0.1 μB on Sc)", "energy_meV_per_magnetic_atom": -0.1}, {"order": "parallel spins", "energy_meV_per_magnetic_atom": 0}]}, "ground_state": {"method": "r²SCAN", "program": "dft", "energy_above_hull_meV_per_atom": 91}, "notes_on_the_results": {"notes": ["By their coarse meshes of k-points, the list's energies can be several meV off.", "The magnetic order is undecided, since the lowest states are too close to rank with confidence. One of them has a net moment of 0.7 μB per formula unit, and the values are for another. Spins are parallel out to 7.12 Å, and opposed in all of the Y3–Y3 pairs at 7.26 Å and in none of the Sc–Sc pairs at 7.47 Å. DFT often gives a metal weak moments that the real one lacks, so this one's may not be real.", "This is the lowest state found from 53 collinear starts. The list's distances and energies, per magnetic atom, are from rougher runs with fewer k-points, on the structure relaxed from parallel spins. With the full k-points, and relaxed only where that promised a gain, this state lies 4.5 meV per magnetic atom below the state that is the list's zero. Relaxing this order promised next to no gain, so its structure is the one to which the parallel start relaxed. The list leaves out further states, from −0.1 up. The atoms that count as magnetic here are 1/3 of the Y and all of the Sc."]}}